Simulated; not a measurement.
{"formula": "La2InSi", "space_group": "Amm2", "property": "magnetic moments under pressure", "method": {"name": "r²SCAN, from cells of slightly less and more volume with the shape and atoms relaxed, at 0 K", "program": "dft", "known_error": "In our tests of r²SCAN on three strongly magnetic metals, the net moment's fall with pressure was within 12% of the measured one in two of them, but three times too small in YFe₂, and in 29 crystals whose d ln m/d ln V was 1 or more, another meta-GGA found no magnetic order in half, and typically differed by a factor of two in the rest."}, "notes": ["The remaining notes are on the crystal's structure and ground state.", "r²SCAN can give a metal moments that are too large, or that the real one lacks, and can choose the wrong order."], "caution": "The crystal's structure or ground state is in some doubt; see the notes after the results.", "structure": {"cell": {"a": 4.306, "b": 4.68, "c": 11.741}, "sites": [["La", "2a", 0, 0, 0], ["La", "2b", 0.5, 0, 0.2851], ["In", "2a", 0, 0, 0.7089], ["Si", "2b", 0.5, 0, 0.5633]], "relaxed_in": "r²SCAN", "starting_structure": "a calculated one from the Alexandria database"}, "values": {"log_moment_slope_with_log_volume": 0.13, "hydrostatic_bulk_modulus_GPa": 59.0}, "ground_state": {"method": "r²SCAN", "program": "dft", "energy_above_hull_meV_per_atom": 28, "magnetic_order": "ferromagnetic", "kind_of_order_is_decided_in_this_method": false}, "notes_on_the_results": {"notes": ["With 2% less and more volume (steps of 0.02 in ln V), and the shape and atoms relaxed, in the same magnetic order, the pressure changes by +1.22 and −1.13 GPa, which is a bulk modulus of 59.0 GPa. Each 1% of volume changes a by 0.33%, b by 0.35% and c by 0.32%.", "The integral of the spin density's size, which is 0.28 μB per atom, changes by −0.28% when squeezed and by +0.25% when stretched, so d ln m/d ln V is 0.13. The net moment changes by +0.001 and −0.001 μB per formula unit.", "The remaining notes are on the crystal's structure and ground state.", "The magnetic order is undecided, since the lowest states are too close to rank with confidence."]}, "run_times": {"this_property": ["r²SCAN relaxation in a fixed cell, 6 runs (4 atoms, 1,760 k-points, spin-polarised): from 33 s (1 step) to 1.8 min (4 steps) on 16 vCPUs (Intel Xeon), summing to 6.5 min."]}}